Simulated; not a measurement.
{"formula": "Ca3Te2S", "space_group": "P-3m1", "property": "spin–orbit splittings at the band edges", "method": {"name": "r²SCAN with spin–orbit coupling", "program": "dft", "known_error": "In our tests on 11 semiconductors with no atom heavier than tellurium, r²SCAN's split-off energies were typically 5% under the measured ones (in Carrier and Wei, arXiv:cond-mat/0403409), while its gaps are usually too narrow, and its spin splittings have had only one test against measurement (Sakano et al., arXiv:1205.3005)."}, "notes": ["The bands, and so the gap, were made self-consistent with spin–orbit coupling, with no atom moved.", "The crystal has an inversion, which with time reversal keeps every level twofold, so no band's spins are split.", "The remaining notes are on the crystal's structure and ground state.", "The gap in r²SCAN+rVV10 is typically 20 to 30% too narrow, by our tests.", "With spin–orbit coupling a gap in r²SCAN+rVV10 is usually too narrow, so it needn't be nearer the real one than the gap without."], "structure": {"cell": {"a": 4.319, "c": 10.655}, "sites": [["Ca", "1a", 0, 0, 0], ["Ca", "2d", "1/3", "2/3", 0.3549], ["Te", "2d", "1/3", "2/3", 0.8229], ["S", "1b", 0, 0, 0.5]], "relaxed_in": "r²SCAN+rVV10", "starting_structure": "a calculated one from the Open Quantum Materials Database"}, "values": {"r²SCAN_gap_without_the_coupling_eV": 1.76, "r²SCAN_gap_with_the_coupling_eV": 1.5, "valence_top_at": "Γ", "conduction_bottom_at": "M", "valence_spin_splitting_meV": 0, "valence_spin_splitting_coefficient_α_eV_Å": 0, "conduction_spin_splitting_meV": 0, "conduction_spin_splitting_coefficient_α_eV_Å": 0}, "ground_state": {"method": "r²SCAN+rVV10", "program": "dft", "energy_above_hull_meV_per_atom": 46, "magnetic_order": "none"}, "notes_on_the_results": {"notes": ["Without the coupling, neither edge is a threefold level that lies clear of the other bands, so no split-off energy is given."]}, "run_times": {"this_property": ["r²SCAN single point, 2 runs (6 atoms): 5 s (81 k-points) and 7 s (243 k-points) on 4 vCPUs (AMD EPYC).", "r²SCAN single point with band energies, 2 runs (6 atoms, 81 k-points): 5 s (bands at 11 k-points) and 9 s (bands at 58 k-points) on 4 vCPUs (AMD EPYC).", "r²SCAN+SOC single point with band energies (6 atoms, 81 k-points, with a search for the band edges over many further k-points): 7 s on 16 vCPUs (AMD EPYC).", "Together these used 3.6 vCPU-minutes."]}}